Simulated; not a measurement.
{"material": "Fd-3m YIr₂(111) on I4/mcm Zr₂Ni(110)", "family": "joints between two conductors", "design": {"substrate": "Zr2Ni", "film": "YIr2", "fit": 1}, "method": "One abrupt interface between two stoichiometric slabs in vacuum, at 0 K, with the film strained to the substrate. Indices are on the axes of each space group's standard setting. Each crystal was relaxed beforehand in r²SCAN+rVV10 in VASP. The learned potential PET-MAD ranked its faces and endings, and with D3 chose the arrangement, and but for magnetic metals and some other magnets set the film's thinning and inner displacements and each slab's far face, which DFT holds as they are. r²SCAN+rVV10 in our DFT code (PAW, 480 eV, dipole correction) relaxed up to 6 Å on each side of the interface, and the same atoms of each slab alone, for up to three pairs of endings. The values are those of the pair with the highest work of separation less the cost of its two cuts, which is the potential's less what the bare slabs gain in DFT.", "check_against_measurements": {"summary": "The works were compared with published values for 30 pairs. The 6 pairs of solid elements, whose values rest on estimated surface energies, were 0.27 J/m² off (root mean square), but the 24 of a metal on a carbide, nitride or boride, mostly measured as liquid drops and then raised by 28% (the median by which the solid metals' calculated surface energies exceed their liquids' measured surface tensions), were 1.3 J/m² too high on average, and their differences hardly beat predicting none (1.15 against 1.26 J/m²). The work functions of 41 faces, nearly all of elements, were 0.31 eV off, and 0.11 eV too low on average. Works between other compounds, and the distance, are unchecked. About a fifth of the library was added after this comparison: most of its magnets, ordered alloys and semimetals, every crystal of over 24 atoms, and those with Pr, Nd or a noble gas.", "properties": {"work of separation": {"bar": "missed, with an error in a change of 1.18 J/m², against a bar of 0.45 and 1.44 for predicting no change", "least_change_taken_as_resolved": "1.45 J/m²"}, "contact potential": {"bar": "missed, with an error in a change of 0.41 eV, against a bar of 0.30 and 0.82 for predicting no change", "least_change_taken_as_resolved": "0.45 eV"}}}, "warnings": ["Nothing tests whether the two crystals would react, or whether this interface could be grown. Other faces, endings or oxygen contents can give very different values."], "substrate": {"formula": "Zr2Ni", "space_group": "I4/mcm", "lattice_lengths_A": [6.451, 6.451, 5.235], "face": "(110)", "cells_in_the_ending": 1, "outer_planes_before_relaxing": "Zr, Ni₂ at 0.8 Å, Zr at 1.6 Å", "bare_work_function_eV": 3.62}, "film": {"formula": "YIr2", "space_group": "Fd-3m", "lattice_lengths_A": [7.514, 7.514, 7.514], "face": "(111)", "cells_in_the_ending": 1, "outer_planes_before_relaxing": "Ir, Y at 0.5 Å, Ir₃ at 2.2 Å", "note": "The lattice lengths are the unstrained crystal's, and the bare levels the strained film's.", "bare_work_function_eV": 3.55}, "fit": "1 cell of YIr₂(111) on 1 of Zr₂Ni(110), with [1-10] along [001], in 23.9 Å² and 36 atoms; the film is strained by −0.9% and −1.5% in the plane and +1.1% along its normal", "values": {"work_of_separation_J_per_m2": 5.11, "shortest_distance_across_A": 2.51, "contact_potential_eV": -0.07}, "standard_errors": {}, "definitions": {"work_of_separation_J_per_m2": "The energy to part the interface into two relaxed slabs, with the film still strained.", "shortest_distance_across_A": "The shortest distance between an atom of the substrate and one of the film.", "contact_potential_eV": "The film's work function less the substrate's, on the bare faces that join."}, "search": ["the learned potential PET-MAD, with D3's dispersion, relaxed 48 placings of 6 pairs of endings, and has a work of separation of 5.47 J/m² for this one", "Zr₂Ni ends, before relaxing and in one cell of its face, in Zr, Ni₂ at 0.8 Å, Zr at 1.6 Å", "YIr₂ ends, before relaxing and in one cell of its face, in Ir, Y at 0.5 Å, Ir₃ at 2.2 Å"], "other_endings": ["in the same DFT with Zr₂Ni ending in Zr₂, Zr at 1.5 Å, Ni₂ at 2.3 Å, which ranks 0.86 J/m² behind: contact potential +0.05 eV and work of separation 4.24 J/m² (its joined cell's furthest atom, of Zr, moved 1.14 Å)", "in the same DFT with Zr₂Ni ending in Zr₂, Zr at 1.5 Å, Ni₂ at 2.3 Å and YIr₂ ending in Y, Ir₃ at 1.6 Å, which ranks 1.30 J/m² behind: contact potential −1.24 eV and work of separation 3.82 J/m² (its joined cell's furthest atom, of Y, moved 0.38 Å)"], "bonding": "shortest distance across 2.51 Å (Ir–Ni, the film's atom first); contacts within 1.17 times their covalent radii and 0.7 Å of both atoms' shortest: Ir–Ni 8.4 per nm² at 2.51 Å, Ir–Zr 25.1 per nm² at 2.70–3.17 Å, Y–Ni 8.4 per nm² at 2.85–2.86 Å, Y–Zr 12.6 per nm² at 3.18–3.26 Å", "structure": {"cell_A": [[5.235, 0.0, 0.0], [2.618, 4.561, 0.0], [0.0, 0.0, 38.4]], "symbols": "Zr Zr Zr Ni Ni Zr Zr Zr Zr Ni Ni Zr Zr Zr Zr Ni Ni Zr Y Ir Ir Ir Y Ir Y Ir Ir Ir Y Ir Y Ir Ir Ir Y Ir", "substrate_atoms": 18, "positions_from_the_learned_potential_A": [[5.23, 3.71, 6.54], [5.23, 0.87, 6.52], [2.62, 2.29, 7.69], [3.93, 0.01, 8.64], [1.31, 0.01, 8.64], [5.23, 2.28, 9.41], [2.62, 3.78, 10.92], [2.61, 0.79, 10.92], [5.24, 2.28, 12.43], [1.31, 0.0, 13.22], [3.93, 0.0, 13.22], [2.62, 2.27, 14.0], [5.23, 3.75, 15.48], [5.23, 0.75, 15.53], [2.62, 2.16, 17.07], [6.52, 4.46, 17.69], [3.95, 4.46, 17.69], [5.24, 1.98, 19.14], [5.23, 1.84, 31.88], [3.9, 4.11, 30.45], [2.62, 1.87, 30.45], [6.56, 4.1, 30.44], [5.23, 1.84, 28.72], [2.61, 0.33, 28.3], [2.61, 3.37, 27.7], [3.92, 1.09, 26.09], [5.22, 3.37, 26.09], [1.3, 1.08, 26.09], [2.62, 3.38, 24.45], [5.23, 1.85, 23.89], [2.62, 0.35, 23.39], [6.55, 2.65, 21.71], [5.24, 0.37, 21.68], [3.94, 2.65, 21.67], [2.62, 0.41, 20.21], [2.6, 3.33, 19.47]], "relaxed_positions_A": [[5.23, 3.71, 6.54], [5.23, 0.87, 6.52], [2.62, 2.29, 7.69], [3.93, 0.01, 8.64], [1.31, 0.01, 8.64], [5.23, 2.28, 9.41], [2.62, 3.78, 10.92], [2.61, 0.79, 10.92], [5.24, 2.28, 12.43], [1.31, 0.0, 13.22], [3.93, 0.0, 13.22], [2.61, 2.28, 14.01], [5.23, 3.78, 15.48], [5.24, 0.77, 15.49], [2.62, 2.18, 17.07], [6.54, 4.47, 17.7], [3.94, 4.47, 17.71], [5.24, 1.96, 19.09], [5.23, 1.83, 31.89], [3.9, 4.1, 30.46], [2.62, 1.86, 30.46], [6.56, 4.09, 30.45], [5.23, 1.84, 28.73], [2.61, 0.32, 28.31], [2.61, 3.36, 27.71], [3.92, 1.08, 26.1], [5.22, 3.36, 26.1], [1.3, 1.08, 26.09], [2.62, 3.35, 24.46], [5.23, 1.84, 23.91], [2.62, 0.31, 23.38], [6.55, 2.6, 21.7], [5.25, 0.3, 21.78], [3.97, 2.6, 21.64], [2.63, 0.38, 20.2], [2.61, 3.34, 19.51]], "largest_force_eV_per_A": 0.022}, "run_times": ["structure search with the learned potential PET-MAD and D3 (36 atoms): 129 s on 16 vCPUs (Intel Xeon).", "r²SCAN+rVV10 relaxation of a slab in our DFT code, 3 runs (18 to 36 atoms): 50 to 239 s each on 16 vCPUs (AMD EPYC, Intel Xeon).", "r²SCAN+rVV10 single point of a slab in our DFT code, 3 runs (18 to 36 atoms): 54 to 191 s each on 16 vCPUs (AMD EPYC).", "r²SCAN+rVV10 relaxation of a slab in our DFT code, 4 runs (18 to 36 atoms): 37 to 93 s each on 16 vCPUs (AMD EPYC, Intel Xeon).", "r²SCAN+rVV10 single point of a slab in our DFT code, 4 runs (18 to 36 atoms): 31 to 189 s each on 16 vCPUs (AMD EPYC, Intel Xeon)."]}